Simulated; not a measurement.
{"formula": "C22H18Cu4I4N4S2", "space_group": "P-1", "property": "effective masses", "method": {"name": "r²SCAN+rVV10 without spin–orbit coupling or phonons, as the bare bands' conductivity masses, averaged over each edge's carriers at 300 K", "program": "The DFT code and BoltzTraP2 26.3.1"}, "notes": ["A carrier's mass is the harmonic mean over directions.", "The distance to the next band is the least at one k-point, among the states within 0.1 eV of the edge.", "A density-of-states mass gives the effective density of states at 300 K, and can lie under the conductivity mass where a band isn't parabolic.", "Spin–orbit coupling on its heavy atoms can change the masses markedly.", "Values are capped at 50 mₑ. A heavier mass is only rough, and the interpolation's noise can make it far too light.", "Coordinates of k are in the reciprocal axes of the conventional cell.", "The remaining notes are on the crystal's structure and ground state.", "r²SCAN binds monovalent Cu in halides too weakly against divalent Cu and the metal, by 0.3 to 0.5 eV for each Cu atom in our tests against measurement. So it makes the real CuCl, CuBr and CuI unstable, and halides with less Cu too stable.", "r²SCAN+rVV10 puts Cu's and Ag's filled d levels too high, so such a compound's gap is typically 0.6 to 1.1 eV too narrow, and can close."], "caution": "Some of these results are doubtful; see the notes after them.", "values": {"electron_mass_mₑ": 21, "electron_masses_by_direction_mₑ": {"along a": 8.5, "at 6° from the normal to the ab plane": "over 50", "at 7° from b": "over 50"}, "electron_mass_within_layers_mₑ": 16, "electron_density_of_states_mass_mₑ": 11, "effective_density_of_conduction_states_at_300_K_per_cm3": 8.7e+20, "conduction_bottom_at": "zone-boundary point k = (0.5, 0, 0)", "distance_to_the_next_conduction_band_eV": 0.21, "hole_mass_mₑ": 4.4, "hole_masses_by_direction_mₑ": {"along a": 1.5, "at 3° from b": 34, "at 2° from the normal to the ab plane": "over 50"}, "hole_mass_within_layers_mₑ": 3.0, "hole_density_of_states_mass_mₑ": 5.8, "effective_density_of_valence_states_at_300_K_per_cm3": 3.5e+20, "valence_top_at": "zone-boundary point k = (0, 0.5, −0.5)", "distance_to_the_next_valence_band_eV": 0.18}, "structure": {"cell": {"a": 7.487, "b": 8.33, "c": 11.498, "alpha": 94.72, "beta": 103.22, "gamma": 92.93}, "sites": [["N", "2i", 0.1047, 0.3233, 0.1758], ["N", "2i", 0.3898, 0.482, 0.2207], ["H", "2i", 0.0572, 0.6482, 0.7023], ["H", "2i", 0.0519, 0.2078, 0.5886], ["H", "2i", 0.0973, 0.0484, 0.4056], ["H", "2i", 0.1577, 0.559, 0.4343], ["H", "2i", 0.3046, 0.394, 0.7114], ["H", "2i", 0.3523, 0.7418, 0.5279], ["H", "2i", 0.398, 0.0734, 0.3516], ["H", "2i", 0.3906, 0.601, 0.9045], ["H", "2i", 0.4411, 0.6525, 0.0623], ["Cu", "2i", 0.0345, 0.8806, 0.9146], ["Cu", "2i", 0.3546, 0.0414, 0.0329], ["C", "2i", 0.071, 0.3935, 0.2773], ["C", "2i", 0.1818, 0.2201, 0.5622], ["C", "2i", 0.1914, 0.5085, 0.3531], ["C", "2i", 0.2079, 0.1294, 0.461], ["C", "2i", 0.2631, 0.3797, 0.1513], ["C", "2i", 0.323, 0.325, 0.6315], ["C", "2i", 0.3589, 0.5476, 0.3243], ["C", "2i", 0.3764, 0.1444, 0.4297], ["C", "2i", 0.4824, 0.7502, 0.5017], ["C", "2i", 0.4869, 0.5875, 0.9892], ["C", "2i", 0.493, 0.3415, 0.6003], ["S", "2i", 0.2962, 0.3049, 0.0103], ["I", "2i", 0.1623, 0.8682, 0.1458], ["I", "2i", 0.3167, 0.9276, 0.8078]], "relaxed_in": "r²SCAN+rVV10", "starting_structure": "a measured one from the Crystallography Open Database"}, "ground_state": {"method": "r²SCAN+rVV10", "program": "dft", "energy_above_hull_meV_per_atom": 238, "magnetic_order": "none"}, "notes_on_the_results": {"notes": ["Electrons, whose edge lies at the zone-boundary point k = (0.5, 0, 0): 8.48 mₑ along a, 76 at 6° from the normal to the ab plane and 110 at 7° from b, with a harmonic mean of 21.4. Within the layers the mass runs from 8.48 mₑ along a to 110 at 3° from b, with a harmonic mean of 15.8, or 14.5 with the heavier counted as 50. Their density-of-states mass, with all bands and valleys, is 10.6 mₑ. At the edge's own wavevector, the next band lies 0.36 eV higher. Among the states within 0.1 eV of the edge, that vertical distance falls to about 0.21 eV.", "Holes, whose edge lies at the zone-boundary point k = (0, 0.5, −0.5): 1.54 mₑ along a, 34.0 at 3° from b and 600 at 2° from the normal to the ab plane, with a harmonic mean of 4.42. Within the layers the mass runs from 1.54 mₑ along a to 34.1 at 2° from b, with a harmonic mean of 2.95. Their density-of-states mass, with all bands and valleys, is 5.80 mₑ. At the edge's own wavevector, the next band lies 0.29 eV lower. Among the states within 0.1 eV of the edge, that vertical distance falls to about 0.18 eV.", "The gap of these bands, 1.23 eV, is well under HSE06's with spin–orbit coupling, 2.08, so their edges may be other states than the real ones, or have other shapes."], "on_the_method": {"known_error": "We have no test on bands as narrow as its electrons' and holes', whose masses depend strongly on the functional, and whose real carriers often hop as small polarons."}}, "run_times": {"this_property": ["r²SCAN+rVV10 single point with band energies, 4 runs (54 atoms, 12 k-points): from 24 s (bands at 46 k-points) to 76 s (bands at 320 k-points) on 16 vCPUs (AMD EPYC), summing to 3.9 min.", "BoltzTraP2, band interpolation and Boltzmann transport (54 atoms, 5 bands, 304 irreducible k-points): 3 s on 4 vCPUs (AMD EPYC).", "Together these used 63 vCPU-minutes."]}}